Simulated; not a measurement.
{"formula": "HfZrO4", "space_group": "Cmmm", "property": "point defect", "of": {"defect": "Ge on Zr's site"}, "method": {"name": "HSE06 supercell at one k-point, with the atoms relaxed from where r²SCAN left them after a search in PBEsol, and corrected for its size, with r²SCAN's changes of energy in a larger supercell of 144 atoms", "program": "VASP 6.6.1, with our DFT code for the band gap and the permittivities, and pydefect 0.10.1 for the correction", "known_error": "This sort of defect wasn't checked systematically, but donors' levels deeper than 0.1 eV were 0.3 eV from measured ones on average, and anion vacancies' 0.5 eV; it binds localised holes less deeply than our study in r²SCAN, by up to 2 eV in the widest gaps; those tests had no larger supercell and no relaxation in the hybrid. This method failed a later check on impurities of many sorts, though it would have passed without the cases in Ge. It missed 11 of 52 measured levels, and we allowed at most a fifth. With each missed one put at a band edge, it was off by 17% of the gap on average, and a guess of mid-gap by 24%. That leaves out 54 more, which it hadn't settled or hadn't been run for. Of the 33 in hosts other than Ge it missed 2, and was off by 9%, against that guess's 24%."}, "notes": ["Charges from +2 to −2 were calculated, in a supercell of 72 atoms whose images lie 9.7 Å apart. There, at one mean-value k-point, away from Γ, VASP relaxed 23 defect structures with PBEsol, and then, with r²SCAN, the best at each charge that the defect held. A relaxation stops, often at its first step in the second functional, once it is predicted to gain under 4 meV more in the first or 8 meV in the second, and that gain is counted. One that runs out of steps may have up to 50 meV left. The size correction (after Kumagai and Oba) uses a static permittivity of 27 to 32 by axis.", "An electron that might trap itself beside it wasn't sought. This Ge has no valence electron left to give once the defect's charge is 0, so at +2 the further holes are on the host's atoms. Only the nearest neighbours are listed, so longer bonds may be left out.", "The remaining notes are on the crystal's structure and ground state.", "The gap in r²SCAN is typically 20 to 30% too narrow, by our tests."], "caution": "Some of these results are doubtful; see the notes after them.", "values": {"host_band_gap_eV": 5.31, "stable_charges": [2, 1, 0, -2], "transition_levels": [{"charges": "+2/+1", "above_valence_band_eV": 0.3, "below_conduction_band_eV": 5.0}, {"charges": "+1/0", "above_valence_band_eV": 0.5, "below_conduction_band_eV": 4.81}, {"charges": "0/-2", "above_valence_band_eV": 3.84, "below_conduction_band_eV": 1.46}], "capture_of_a_carrier": {"charge_before": 1, "captures": "electron", "zero_phonon_line_eV": 4.81, "relaxation_energy_eV": 1.52, "mean_phonon_energy_meV": 50, "huang_rhys_factor": 30.3, "classical_barrier_to_nonradiative_capture_eV": 1.77, "emission_peak_if_radiative_eV": 3.29, "emission_width_at_300_K_eV": 0.75}}, "structure": {"cell": {"a": 6.856, "b": 6.871, "c": 3.238}, "sites": [["Hf", "2a", 0, 0, 0], ["Zr", "2c", 0.5, 0, 0.5], ["O", "4g", 0.3043, 0, 0], ["O", "4j", 0, 0.1935, 0.5]], "relaxed_in": "r²SCAN", "starting_structure": "a calculated one from the Materials Project"}, "ground_state": {"method": "r²SCAN", "program": "our DFT code", "energy_above_hull_meV_per_atom": 52, "magnetic_order": "none"}, "notes_on_the_results": {"notes": ["VASP then relaxed the perfect cell and six of the defect's structures in HSE06, on the same lattice. The perfect cell's atoms moved by up to 0.01 Å, which gained 0.01 eV, and the defect's structures were given the same moves beforehand. The valence-band top is the perfect cell's highest level, moved by r²SCAN's step from its k-point to the true top. The gap of 5.31 eV is HSE06's by our DFT code on r²SCAN's structure, plus the 0.01 eV by which relaxing widened it at the cell's k-point. These values leave out spin–orbit coupling, which hardly changes the ground state's gap.", "With r²SCAN, VASP also relaxed the states that are stable or nearly so in a larger supercell, of 144 atoms whose images lie 13.7 Å apart, and corrected them likewise. That changed their energies by +0.09 eV at +2, −0.03 eV at +1, −0.02 eV at 0, +0.01 eV at −1 and +0.04 eV at −2. HSE06 wasn't run in that cell, and its energies at those charges are given the same changes.", "As the Fermi level rises through the gap, the defect's charge goes from +2 to +1, then 0, then −2. (+2/+1) lies 0.30 eV above the valence-band top and 5.00 eV below the conduction-band bottom. (+1/0) lies 0.50 eV above the valence-band top and 4.81 eV below the conduction-band bottom. (0/−2) lies 3.84 eV above the valence-band top and 1.46 eV below the conduction-band bottom. It takes more than one electron at once (negative U), and there the charge −1 lies 0.51 eV higher.", "Counting from the valence-band top, the study from r²SCAN's energies, in HSE06's gap of 5.30 eV on r²SCAN's structure, has (+1/0) at 0.73 eV; (0/−2) at 3.90 eV. That study's energy at a charge of +1 isn't plain r²SCAN's, whose self-interaction tends to spread a carrier. The trapped hole's energy is taken from its orbital, as calculated in the same structure without that carrier.", "At a charge of 0, it has 6 O at 1.95 to 1.99 Å, where Zr had 6 O at 2.10 Å. At a charge of +1, with one unpaired electron and 79% of the atoms' spin on one O, it has 6 O at 1.88 to 2.08 Å, where Zr had 6 O at 2.10 Å. At a charge of −2, it has 6 O at 2.17 to 2.30 Å, where Zr had 6 O at 2.10 Å. At a charge of +2, it has 6 O at 1.82 to 2.10 Å, where Zr had 6 O at 2.10 Å, and lies 0.3 Å off the site, and one O atom has moved 1.0 Å off its site, and two O have formed a bond of 1.51 Å.", "The defect's own relaxation in HSE06 gained 0.04 eV at +2, 0.02 eV at +1, 0.00 eV at 0, 0.01 eV at −1 and 0.02 eV at −2. With self-interaction taken out, the study in r²SCAN traps a hole 0.73 eV from the valence-band top, at a charge of +1. Methods can differ by half an eV or more on such a carrier, even on one structure.", "At a charge of +1 the defect can capture an electron from the conduction-band bottom, which frees 4.81 eV. The atoms then move, by 3.9 amu^½ Å in mass-weighted distance, and give 1.52 eV to phonons, so the emission peaks at 3.29 eV. Of that relaxation, 0.37 eV is the correction for the cell's size, mostly for the ions' polarisation beyond it. The motion and its forces are only those within the cell. By the forces that set off that motion, the phonons' mean energy is 50 meV, and so the Huang–Rhys factor is 30. That makes the band 0.65 eV wide at half its height in the cold, and 0.75 eV at 300 K. The two states' parabolas cross 1.8 eV up, which is the classical barrier to capture without light. Any error in HSE06's gap passes into these energies. Stiff modes rule the phonons' mean energy, so the Huang–Rhys factor is a lower bound. In our one test, HSE06 put the emission of C in GaN 0.6 eV too low.", "The charge +1 is stable by only 0.10 eV, which is within this method's error, so it may not be stable at all. In the study in r²SCAN, the last hole at a charge of +2 is bound hardly more deeply, if at all, than one that traps itself in the perfect crystal, which gains 0.34 eV with its self-interaction avoided. So it may belong or pass to the host, and that charge may not be stable. HSE06 often makes so wide a gap too narrow, by a few tenths of an eV or, in the widest, by over 2 eV, so levels may lie further from one edge or both than is given, and one just inside the true gap may be missed.", "The functionals r²SCAN, HSE06 and DD-RSH-CAM agree that this defect can turn positive (a donor level) or negative (an acceptor level), but not on its charges: in r²SCAN it is stable at a charge of +1, 0 and −2; in HSE06 and DD-RSH-CAM at +2, +1, 0 and −2. A level counts here however deep it is, and needn't dope the crystal. Of the levels that can be compared, (+1/0) differs most: r²SCAN, HSE06 and DD-RSH-CAM put it 14%, 9% and 25% of the way up their gaps, and differ by 16% of the gap. These results aren't independent: each hybrid starts from r²SCAN's structures and spins and tries no other charge, and r²SCAN takes HSE06's band edges.", "Across a series of dopants on Zr's site in this crystal, r²SCAN, HSE06 and DD-RSH-CAM agree on the trend of the levels that all three give as values. Among 10 dopants, 11 pairs of those levels have the same charges and lie at least 5% of the gap apart in some functional, and all three put 11 of these pairs in the same order. That leaves out any level that one of them doesn't settle, on which they may agree less. On whether a dopant can turn positive, negative, both or neither anywhere in the gap, they agree for 6 of the 8 whose stable charges all three give.", "The remaining notes are on the crystal's structure and ground state.", "Another structure of this formula, one from the Materials Project in space group I4_1md, lies 15 meV per atom below the crystal."]}, "run_times": {"this_property": ["Our DFT code, r²SCAN single point (6 atoms, 128 k-points): 6 s on 4 vCPUs (AMD EPYC).", "Our DFT code, HSE06 single point (6 atoms, 64 k-points): 6 s on 16 vCPUs (AMD EPYC).", "Our DFT code, r²SCAN single point with band energies (6 atoms, 216 k-points, bands at 4 k-points): 4 s on 4 vCPUs (AMD EPYC).", "Our DFT code, r²SCAN DFPT Γ-point phonons, permittivity and Born charges with their ground state (6 atoms, 128 k-points, further k-points of its own for the field's response): 28 s on 4 vCPUs (AMD EPYC).", "pydefect, finite-size charge corrections, 38 runs: 2 to 3 s each on 4 vCPUs, summing to 92 s.", "Its runs, timed or not, include those on the perfect crystal, and the semilocal search for the defect's structures."]}}